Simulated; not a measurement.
{"formula": "SrCu4BiP2", "space_group": "P4/mmm", "property": "relaxed structure and formation energy", "method": {"name": "r²SCAN", "program": "dft", "known_error": "On compounds other than oxides and halides in our tests, it missed measured formation enthalpies by 0.06 eV per atom and volumes by 1.6% on average. Its competing phases and elements may have used any of our builds. Put on one zero, their energies agreed within 0.13 meV per atom in nine of ten, but about one magnetic run in fifty ended in another state."}, "notes": ["A learned potential took the relaxation's first steps, and DFT finished it. No distortion of lower symmetry was looked for, except any that an order of spins or orbitals brings, so the crystal may be unstable against one.", "The values with spin–orbit coupling rest on a further run, with no atom moved. All the others leave it out.", "The hull is built from a list of measured and predicted phases of these elements, in the same method. Most of those were relaxed by a learned potential and then loosely by DFT, which in a few left the potential's cell as it was.", "In our tests the cohesive energies of 22 transition metals missed by 0.4 eV per atom on average, and a compound carries its elements' errors in proportion.", "Without spin–orbit coupling, which lowers free atoms of Tl, Pb, Bi and Po, the cohesive energy is too high.", "The states at the Fermi level are averaged over about 0.1 eV.", "Our list of phases has no other structure of this formula, so none was compared."], "values": {"formation_energy_eV_per_atom": -0.335, "energy_above_hull_meV_per_atom": 83, "cohesive_energy_eV_per_atom": 3.64, "band_gap_eV": 0.0, "states_at_fermi_level_per_eV_per_atom": 0.3, "unenhanced_sommerfeld_coefficient_mJ_per_K2_per_mol_of_atoms": 0.71, "density_g_per_cm3": 6.89, "volume_Å3_per_atom": 18.47, "magnetic_order": "none", "formation_energy_with_spin_orbit_eV_per_atom": -0.326, "band_gap_with_spin_orbit_eV": 0.0, "states_at_fermi_level_with_spin_orbit_per_eV_per_atom": 0.3, "dimensions_of_bonding": 3, "is_polar": false, "nearest_neighbours_Å": {"Cu–P": 2.27, "Cu–Bi": 2.81, "Sr–P": 3.23}, "neighbours": {"Sr": "8 P at 3.23 Å [SrP₈ cube]", "Cu": "2 P at 2.27 Å (121° apart), 4 Cu at 2.79 Å and 2 Bi at 2.81 Å", "Bi": "8 Cu at 2.81 Å", "P": "4 Cu at 2.27 Å and 4 Sr at 3.23 Å [PCu₄Sr₄ square antiprism]"}, "shortest_distances_of_other_pairs_Å": {"Sr–Cu": 3.38, "Sr–Sr": 3.95, "Bi–Bi": 3.95}, "lowest_mixture_of_other_formulas": [{"formula": "SrCu10P4", "space_group": "C2/m", "share_of_atoms": 0.625, "formation_energy_eV_per_atom": -0.285, "structure_is_by_analogy": true}, {"formula": "SrCuP", "space_group": "P6_3/mmc", "share_of_atoms": 0.25, "formation_energy_eV_per_atom": -0.958, "structure_is_from": "the Materials Project"}, {"formula": "Bi", "share_of_atoms": 0.125}], "energy_above_that_mixture_meV_per_atom": 83}, "structure": {"cell": {"a": 3.949, "c": 9.474}, "sites": [["Sr", "1a", 0, 0, 0], ["Cu", "4i", 0, 0.5, 0.2897], ["Bi", "1b", 0, 0, 0.5], ["P", "2h", 0.5, 0.5, 0.1718]], "relaxed_in": "r²SCAN", "before_relaxation": {"source": "a calculated one from the Alexandria database", "space_group": "P4/mmm", "cell": {"a": 3.962, "c": 9.636}, "sites": [["Sr", "1a", 0, 0, 0], ["Cu", "4i", 0, 0.5, 0.2862], ["Bi", "1b", 0, 0, 0.5], ["P", "2h", 0.5, 0.5, 0.1677]]}}, "notes_on_the_results": {"notes": ["Through its 8 P, Sr shares faces with 4 Sr, and edges with 4 Sr. That count leaves out Cu and Bi.", "The formation energy is relative to fcc Sr (ferromagnetic in r²SCAN, unlike the real metal; the moments lower that metal by about 8 meV per Sr atom), fcc Cu, rhombohedral Bi and black P (measured enthalpies usually start from red P or else from white P, which lies higher).", "No lower state came from starting with parallel spins."]}, "run_times": {"relaxation_and_ground_state": ["The learned potential PET-MAD, first guess at the structure, which DFT may not use (8 atoms): 14 s on 4 vCPUs (AMD EPYC).", "r²SCAN single point, 5 runs (8 atoms): from 9 s (64 k-points, spin-polarised) to 15 s (588 k-points) on 4 vCPUs, summing to 57 s.", "r²SCAN relaxation (8 atoms, 256 k-points, 5 steps): 17 s on 4 vCPUs (AMD EPYC).", "r²SCAN relaxation (8 atoms, 588 k-points, 5 steps): 9 s on 16 vCPUs (AMD EPYC).", "r²SCAN single point with band energies (8 atoms, 294 k-points, bands at 160 k-points): 18 s on 4 vCPUs (Intel Xeon).", "r²SCAN single point with density of states (8 atoms, 128 k-points, 1,024-point k-mesh for the density of states): 18 s on 4 vCPUs (Intel Xeon).", "r²SCAN+SOC single point with density of states (8 atoms, 128 k-points, 1,024-point k-mesh for the density of states): 17 s on 16 vCPUs (AMD EPYC).", "Together these used 15 vCPU-minutes."]}}